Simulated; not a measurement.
{"formula": "Ca2PbCoCl8", "space_group": "P2/m", "property": "magnetic ground state among collinear orders", "method": {"name": "r²SCAN+U+rVV10 (U = 2.3 eV on Co)", "program": "dft", "known_error": "On oxides and halides with a U in our tests, it told rightly whether a magnet has a net moment or is an antiferromagnet in 158 of 184, missed measured ordered moments by 0.3 μB on average, and gave an order to 10 of 11 that really have none. Its competing phases and elements may have used any of our builds. Put on one zero, their energies agreed within 0.13 meV per atom in nine of ten, but about one magnetic run in fifty ended in another state."}, "notes": ["The moments are spins alone, and a site's is that within a sphere whose radius is about 0.4 of its atom's shortest bond.", "The values with spin–orbit coupling rest on a further run, with no atom moved and the spins started along c. All the others leave it out.", "In our tests on five chlorides and bromides, the gap in r²SCAN with a U was up to 1.5 eV too narrow."], "caution": "Some of these results are doubtful; see the notes after them.", "values": {"magnetic_order": "antiferromagnetic", "kind_of_order_is_decided_in_this_method": true, "net_moment_μB_per_formula_unit": 0.0, "site_moments_μB": {"Co": [2.7, -2.7]}, "with_spin_orbit": {"sizes_of_spin_moments_μB": {"Co": 2.7}}, "without_it_on_the_same_k_points": {"sizes_of_spin_moments_μB": {"Co": 2.7}}, "list_of_orders": [{"order": "the ground state's order (spins opposed in all of the Co–Co pairs at 6.05 Å, none at 6.37 Å and all at 8.20 Å)", "energy_meV_per_magnetic_atom": -0.5}, {"order": "spins opposed in all of the Co–Co pairs at 6.05 Å, none at 6.37 Å and none at 8.20 Å", "energy_meV_per_magnetic_atom": -0.4}, {"order": "spins opposed in none of the Co–Co pairs at 6.05 Å, all at 6.37 Å and all at 8.20 Å", "energy_meV_per_magnetic_atom": -0.4}, {"order": "spins opposed in none of the Co–Co pairs at 6.05 Å, all at 6.37 Å and none at 8.20 Å", "energy_meV_per_magnetic_atom": -0.4}, {"order": "parallel spins", "energy_meV_per_magnetic_atom": 0}]}, "structure": {"cell": {"a": 6.048, "b": 8.198, "c": 6.366, "beta": 90.4}, "sites": [["Ca", "2i", 0, 0.2635, 0], ["Pb", "1g", 0.5, 0, 0.5], ["Co", "1h", 0.5, 0.5, 0.5], ["Cl", "2m", 0.2334, 0, 0.8634], ["Cl", "2n", 0.2565, 0.5, 0.8222], ["Cl", "4o", 0.269, 0.2841, 0.3463]], "relaxed_in": "r²SCAN+U+rVV10 (U = 2.3 eV on Co)", "starting_structure": "a calculated one from the Alexandria database"}, "ground_state": {"method": "r²SCAN+U+rVV10", "program": "dft", "energy_above_hull_meV_per_atom": 57}, "notes_on_the_results": {"notes": ["By their coarse meshes of k-points, the list's energies can be several meV off.", "The lowest orders that were compared lie within 1 meV per magnetic atom of each other, so in this method the crystal would order only below about 10 K, if at all, unless other pairs of spins couple more strongly.", "Spins are opposed in all of the Co–Co pairs at 6.05 Å and in none at 6.37 Å. The spins form alternating (110) layers, 4.9 Å apart. With its spins parallel, the net moment is 3.00 μB per formula unit, which counts the spin outside the spheres too.", "This is the lowest state found from nine collinear starts. The list's distances and energies, per Co, are from rougher runs with fewer k-points, on the structure relaxed from parallel spins. With the full k-points, and relaxed only where that promised a gain, this state lies 0.5 meV per Co below parallel spins. Relaxing this order promised next to no gain, so its structure is the one to which the parallel start relaxed. The list leaves out further states, from −0.1 up.", "The electrons with a U may settle in several states, and this is the lowest that a search found in this cell."]}}